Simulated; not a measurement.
{"formula": "Y3VPd12", "space_group": "P4/mmm", "property": "relaxed structure and formation energy", "method": {"name": "r²SCAN", "program": "dft", "known_error": "On magnetic metals in our tests, it missed measured formation enthalpies by 0.08 eV per atom and volumes by 2% on average. Its competing phases and elements may have used any of our builds. Put on one zero, their energies agreed within 0.13 meV per atom in nine of ten, but about one magnetic run in fifty ended in another state."}, "notes": ["A learned potential took the relaxation's first steps, and DFT finished it. No distortion of lower symmetry was looked for, except any that an order of spins or orbitals brings, so the crystal may be unstable against one.", "The hull is built from a list of measured and predicted phases of these elements, in the same method. Most of those were relaxed by a learned potential and then loosely by DFT, which in a few left the potential's cell as it was.", "In our tests the cohesive energies of 22 transition metals missed by 0.4 eV per atom on average, and a compound carries its elements' errors in proportion.", "The states at the Fermi level are averaged over about 0.1 eV.", "A label such as Y1 counts that element's sites, in the structure's order.", "The formation energy is relative to hcp Y (ferromagnetic in r²SCAN, unlike the real metal; the moments lower that metal by about 40 meV per Y atom), bcc V and fcc Pd (ferromagnetic in r²SCAN, unlike the real metal; the moments lower that metal by about 10 meV per Pd atom).", "Our list of phases has no other structure of this formula, so none was compared.", "r²SCAN can give a metal moments that are too large, or that the real one lacks, and can choose the wrong order."], "values": {"formation_energy_eV_per_atom": -0.724, "energy_above_hull_meV_per_atom": 7, "cohesive_energy_eV_per_atom": 4.86, "band_gap_eV": 0.0, "states_at_fermi_level_per_eV_per_atom": 0.38, "unenhanced_sommerfeld_coefficient_mJ_per_K2_per_mol_of_atoms": 0.89, "density_g_per_cm3": 10.03, "volume_Å3_per_atom": 16.5, "magnetic_order": "antiferromagnetic", "kind_of_order_is_decided_in_this_method": true, "net_moment_μB_per_formula_unit": 0.0, "dimensions_of_bonding": 3, "is_polar": false, "nearest_neighbours_Å": {"Pd–Pd": 2.72, "V–Pd": 2.72, "Y–Pd": 2.86}, "neighbours": {"Y1 and Y2": "12 Pd at 2.86 to 2.94 Å [cuboctahedron]", "V": "12 Pd (8 at 2.72 and 4 at 2.86 Å) [cuboctahedron]", "Pd1 and Pd3": "4 Y at 2.86 Å and 8 Pd at 2.90 to 2.91 Å [cuboctahedron]", "Pd2": "8 Pd at 2.72 Å and 4 V at 2.86 Å [cuboctahedron]", "Pd4": "8 Pd (4 at 2.86, 2 at 2.90 and 2 at 2.91 Å) and 4 Y (2 at 2.88 and 2 at 2.90 Å) [cuboctahedron]", "Pd5": "2 V at 2.72 Å, 8 Pd (2 at 2.72, 4 at 2.86 and 2 at 2.91 Å) and 2 Y at 2.94 Å [cuboctahedron]"}, "shortest_distances_of_other_pairs_Å": {"Y–V": 3.95}, "lowest_mixture_of_other_formulas": [{"formula": "YPd3", "space_group": "Pm-3m", "share_of_atoms": 0.75, "formation_energy_eV_per_atom": -0.883, "structure_is_from": "the Materials Project"}, {"formula": "VPd3", "space_group": "I4/mmm", "share_of_atoms": 0.25, "formation_energy_eV_per_atom": -0.278, "structure_is_from": "the Materials Project"}], "energy_above_that_mixture_meV_per_atom": 7}, "structure": {"cell": {"a": 4.042, "c": 16.158}, "sites": [["Y", "1a", 0, 0, 0], ["Y", "2g", 0, 0, 0.2554], ["V", "1b", 0, 0, 0.5], ["Pd", "1c", 0.5, 0.5, 0], ["Pd", "1d", 0.5, 0.5, 0.5], ["Pd", "2h", 0.5, 0.5, 0.2583], ["Pd", "4i", 0, 0.5, 0.1288], ["Pd", "4i", 0, 0.5, 0.3878]], "relaxed_in": "r²SCAN", "before_relaxation": {"source": "a calculated one from the Alexandria database", "space_group": "P4/mmm", "cell": {"a": 4.075, "c": 16.25}, "sites": [["Y", "1a", 0, 0, 0], ["Y", "2g", 0, 0, 0.2551], ["V", "1b", 0, 0, 0.5], ["Pd", "1c", 0.5, 0.5, 0], ["Pd", "1d", 0.5, 0.5, 0.5], ["Pd", "2h", 0.5, 0.5, 0.2595], ["Pd", "4i", 0, 0.5, 0.1293], ["Pd", "4i", 0, 0.5, 0.3897]]}}, "run_times": {"relaxation_and_ground_state": ["The learned potential PET-OMat, first guess at the structure, which DFT may not use (16 atoms): 27 s on 4 vCPUs (AMD EPYC).", "r²SCAN single point, 2 runs (16 atoms): 23 s (196 k-points, light settings) and 26 s (32 k-points, spin-polarised) on 4 vCPUs (Intel Xeon).", "r²SCAN single point, 10 runs (spin-polarised): from 11 s (16 atoms, 196 k-points, light settings) to 62 s (32 atoms, 324 k-points) on 16 vCPUs, summing to 5.9 min.", "r²SCAN relaxation, 2 runs (spin-polarised): 39 s (32 atoms, 100 k-points, 4 steps) and 80 s (16 atoms, 243 k-points, 6 steps) on 16 vCPUs.", "r²SCAN single point with band energies (32 atoms, 324 k-points, bands at 63 k-points, spin-polarised): 4.8 min on 16 vCPUs (Intel Xeon).", "Together these used 3.5 vCPU-hours."]}}